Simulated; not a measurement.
{"formula": "Bi6IrO12", "space_group": "R-3", "property": "effective masses", "method": {"name": "r²SCAN without spin–orbit coupling or phonons, as the bare bands' conductivity masses, averaged over each edge's carriers at 300 K", "program": "The DFT code and BoltzTraP2 26.3.1", "known_error": "We have no test on magnets or on bands as narrow as its electrons', whose masses depend strongly on the functional, and whose real carriers often hop as small polarons."}, "notes": ["A carrier's mass is the harmonic mean over directions.", "The distance to the next band is the least at one k-point, among the states within 0.1 eV of the edge.", "Spin–orbit coupling on its heavy atoms can change the masses markedly.", "The moments are held in their order, which a real crystal may have lost at 300 K. Another order, even of nearly the same energy, can halve or double a heavy mass.", "The remaining notes are on the crystal's structure and ground state.", "The ground state's band edges weren't searched for again with spin–orbit coupling, so its gap with that may be too wide. The ground state's two gaps alone don't show whether spin–orbit coupling has inverted the bands.", "With spin–orbit coupling a gap in r²SCAN is usually too narrow, unless the bands are inverted, so it needn't be nearer the real one than the gap without.", "The magnetic orders were compared without spin–orbit coupling, which is strong on Ir, and can change which is lowest.", "r²SCAN can choose the wrong magnetic order, or give one to a crystal that really has none."], "caution": "Some of these results are doubtful; see the notes after them.", "values": {"electron_mass_mₑ": 5.9, "electron_masses_by_direction_mₑ": {"in the ab plane": 8.6, "along c": 3.6}, "electron_density_of_states_mass_mₑ": 3.6, "effective_density_of_conduction_states_at_300_K_per_cm3": 1.7e+20, "distance_to_the_next_conduction_band_of_its_spin_eV": 0.13, "hole_mass_mₑ": 2.5, "hole_masses_by_direction_mₑ": {"in the ab plane": 2.4, "along c": 2.7}, "hole_density_of_states_mass_mₑ": 5.8, "effective_density_of_valence_states_at_300_K_per_cm3": 3.5e+20, "distance_to_the_next_valence_band_of_its_spin_eV": 0.0}, "structure": {"cell": {"a": 10.344, "c": 9.329}, "sites": [["Bi", "18f", 0.0484, 0.2416, 0.6583], ["Ir", "3a", 0, 0, 0], ["O", "18f", 0.0399, 0.2027, 0.3888], ["O", "18f", 0.0452, 0.1748, 0.8856]], "relaxed_in": "r²SCAN", "starting_structure": "a calculated one from the Alexandria database"}, "ground_state": {"method": "r²SCAN", "program": "dft", "energy_above_hull_meV_per_atom": 17, "magnetic_order": "antiferromagnetic"}, "notes_on_the_results": {"notes": ["The gap of these bands, 0.63 eV, is well under HSE06's, 1.48, so their edges may be other states than the real ones, or have other shapes.", "The magnetic cell is twice as large as the crystal's primitive cell. That folds the bands, so the next band can be the same one, brought from another wavevector.", "The remaining notes are on the crystal's structure and ground state.", "Without a U, the gap in r²SCAN of a compound with moments on an open d shell can be several times too narrow."]}, "run_times": {"this_property": ["r²SCAN single point with band energies, 5 runs (38 atoms, 81 k-points, spin-polarised): from 27 s (bands at 20 k-points) to 9.6 min (bands at 273 k-points) on 16 vCPUs, summing to 19 min.", "BoltzTraP2, band interpolation and Boltzmann transport (38 atoms, 16 bands, 421 irreducible k-points): 5 s on 4 vCPUs (Intel Xeon).", "Together these used 4.9 vCPU-hours."]}}